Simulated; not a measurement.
{"formula": "Ru5Pt", "space_group": "Amm2", "property": "electric field gradients and quadrupole couplings", "method": {"name": "r²SCAN", "program": "dft", "known_error": "These runs use's own PAW data, which differ from the ground state's."}, "notes": ["The gradients are for atoms at rest. Vzz is the tensor's principal value of largest size. A coupling is the size of eQVzz/h, for the isotope's tabulated quadrupole moment Q (Stone, IAEA, INDC(NDS)-0833, 2021). A site's number counts its element's sites in the structure's order.", "Spin–orbit coupling is left out, which can move the gradients at and beside Pt. In our tests it moved some heavy elements' by next to nothing, and Bi's in Bi₂Se₃ by over half.", "We haven't compared a gradient at Pt with measurement, so the known error doesn't cover it."], "caution": "Some of these results are doubtful; see the notes after them.", "structure": {"cell": {"a": 4.304, "b": 2.714, "c": 14.152}, "sites": [["Ru", "2a", 0, 0, 0], ["Ru", "2a", 0, 0, 0.3286], ["Ru", "2a", 0, 0, 0.6647], ["Ru", "2b", 0.5, 0, 0.1122], ["Ru", "2b", 0.5, 0, 0.7707], ["Pt", "2b", 0.5, 0, 0.4414]], "relaxed_in": "r²SCAN", "starting_structure": "a calculated one from the Alexandria database"}, "values": {"sites": {"Ru1": {"Vzz_1e21_V_per_m2": -1.61, "asymmetry": 0.75, "isotope": "101Ru", "quadrupole_coupling_size_MHz": 17.9, "highest_NQR_line_MHz": 4.93}, "Ru2": {"Vzz_1e21_V_per_m2": 1.04, "asymmetry": 0.84, "isotope": "101Ru", "quadrupole_coupling_size_MHz": 11.5, "highest_NQR_line_MHz": 3.13}, "Ru3": {"Vzz_1e21_V_per_m2": null}, "Ru4": {"Vzz_1e21_V_per_m2": -1.61, "asymmetry": 0.38, "isotope": "101Ru", "quadrupole_coupling_size_MHz": 17.9, "highest_NQR_line_MHz": 5.23}, "Ru5": {"Vzz_1e21_V_per_m2": 1.99, "asymmetry": 0.58, "isotope": "101Ru", "quadrupole_coupling_size_MHz": 22.1, "highest_NQR_line_MHz": 6.27}, "Pt": {"Vzz_1e21_V_per_m2": 2.94, "asymmetry": 0.29, "Vzz_axis": "along b (towards a neighbouring Pt)"}}}, "ground_state": {"method": "r²SCAN", "program": "dft", "energy_above_hull_meV_per_atom": 20, "magnetic_order": "none"}, "notes_on_the_results": {"notes": ["In 10²¹ V/m², Vzz comes out as +0.25 (asymmetry 0.26) at Ru3. That isn't given as a value, since it changes much with the k-points.", "At Pt, a coarser mesh of k-points changes the gradient by 7%.", "By Löwdin's projections in the DFT code, Pt's d orbitals hold 8.80 electrons, and dxy + dx²−y² − (dxz + dyz)/2 − dz² is −0.02, with z along the axis of Vzz. These counts move charge from anions to cations, so they compare only between sites with like neighbours, and to about 0.03 electron. A positive imbalance makes Vzz more positive, but uneven p orbitals, which aren't counted, often outweigh it.", "The gradient at Pt is what is left of large parts that cancel.", "At Ru1, Ru2, Ru4 and Ru5, a coarser mesh of k-points may change the gradient by up to a quarter, or by 0.04 × 10²¹ V/m² where it is small.", "Where the asymmetry is near 1, Vzz's sign and axis say little."]}, "run_times": {"this_property": ["r²SCAN single point with electric field gradients (6 atoms, 4,680 k-points): 2.3 min on 4 vCPUs (Intel Xeon).", "r²SCAN single point with electric field gradients on a coarser k-mesh as a check (6 atoms, 2,250 k-points): 87 s on 4 vCPUs (Intel Xeon).", "r²SCAN single point (6 atoms, 1,080 k-points): 37 s on 4 vCPUs (AMD EPYC).", "Together these used 17 vCPU-minutes."]}}